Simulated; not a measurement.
{"step": "SiHI2* → SiHI* + I*", "face": "Mo(321)", "about": "Part of a network of reactions for the thermal atomic layer deposition of Mo on itself. The slab was cut from the crystal at rev-vdW-DF2's lattice (a = 3.149 Å), and is 8.2 Å thick, with its lowest 45% of atoms held. It has narrow (110) terraces, between close-packed steps. In rev-vdW-DF2's tests of this slab with Cl, CO and an adatom, a finer k-mesh than the energies' moved an energy of adsorption by up to 0.02 eV (0.9%), a wider cell (where the site was the same) by 0.010 eV (0.5%), and more held layers by 0.007 eV (0.4%), where the percentages are of those energies' mean size.", "method": "Plane-wave PAW DFT in our DFT code. rev-vdW-DF2 made the structures and vibrations, from starts that learned potentials proposed, and r²SCAN+rVV10, optB88-vdW and RPBE are single points on those structures. optB88-vdW is close kin to rev-vdW-DF2, so their agreement shows little, and RPBE has no dispersion, so it binds large fragments too weakly. A star marks what is adsorbed. Each fragment is alone in its cell on a clean face, where a film that grows is crowded and rough. Energies are electronic, with no zero-point energy unless they say so. The slab is Mo66, with its lowest 30 atoms held, in a cell of 1.11 nm² by 27.5 Å, with a dipole correction. Its k-mesh is 2×2 shifted for structures and 3×3 for energies, which are extrapolated from a Gaussian smearing of 0.2 eV. Each energy had a search for lower electronic states. rev-vdW-DF2's also tested for a magnet, and the other methods have spin only where it found one. Wavenumbers are with the slab held still, so by the reduced mass the stretch of a bond to one of its atoms is too low, by up to about half where that atom is much the lighter. Reactants and products are each at their lowest found, and apart, from runs that aren't among those timed here. Atoms count as bonded within 1.22 times the sum of their covalent radii plus 0.1 Å, and hollows of different stacking aren't told apart.", "search": "The learned potential PET-MAD began 18 scans and 40 guesses with the bonds half made, and refined the lowest, which it also tried at 24 other places. Another learned potential climbed from 32 copies of the lowest tops. DFT tried 1 of the lowest paths, and a lower one may exist. Moves between sites and conformers are taken to be faster than the step. One calculator jumped between all these structures, which is the likely cause of any warning on its trajectory's energy.", "known_errors": ["Against 15 barriers of small molecules on Ru, Rh, Ir and NiAl, derived from measurements (three are those of functionals that match molecular beams, one of them RPBE), the mean absolute error was 0.41 eV (46% of the mean size) in rev-vdW-DF2, 0.50 (55%) in r²SCAN+rVV10, 0.35 (39%) in optB88-vdW and 0.16 (18%) in RPBE. On average rev-vdW-DF2 put the 7 from the gas 0.56 eV (77%) too low, the 5 splittings on the surface 0.29 eV (31%) too low and the 3 recombinations 0.28 eV (22%) too high. In rev-vdW-DF2, 29 differences between them of over 0.2 eV (0.87 on average) were 58% off, and 86% had the right sign. So rev-vdW-DF2 missed our pass mark (0.2 eV and 25%, with differences under 50% off and 85% right in sign). RPBE met it. Trends between faces are barely tested. No measured case had a halogen, a precursor or a large ligand, or was on Mo or a silicide.", "A random 162 steps were searched again on PET-MAD alone, about three times as hard and from another seed. In rev-vdW-DF2 its top was over 0.1 eV lower (about 14% of a typical barrier) in 24, and that much higher in 11. Only 10 of the lower ones were converged saddles that lead to the products, and those were at most 0.5 eV lower.", "As a test of the program alone, VASP made r²SCAN+rVV10 single points on the same structures for 1099 steps of smaller fragments without spin. Its barriers differed from our DFT code's by a mean 0.004 eV (0.6% of their mean size), and by at most 0.03."], "outcome": "On the lowest proposed path DFT found no saddle, and its start relaxed straight to the products. The top is no stationary point: DFT relaxed it with its reacting coordinates held where PET-MAD's path was highest, and with springs on any other bond within the adsorbate that was about to part.", "in_rev-vdW-DF2": {"apart": {"I*": "I to 3 Mo", "SiHI*": "Si to 4 Mo; H to 1 Mo"}, "along_the_path": {"top": {"eV_against_the_top_on_the_structures_mesh": 0.0, "parting_Si2–I4_Å": 3.0, "bonded": "I to 2 Mo; Si to 3 Mo; I to 3 Mo"}, "after": {"eV_against_the_top_on_the_structures_mesh": -1.01, "parting_Si2–I4_Å": 4.13, "bonded": "I to 3 Mo; Si to 4 Mo; H to 3 Mo; I to 4 Mo"}}, "at_the_top": {"bonds_to_the_slab_Å": {"I1–Mo(s)": [2.78, 2.82], "Si2–Mo(s)": [2.52, 2.55, 2.72], "I4–Mo(s)": [2.85, 2.89, 3.11]}, "own_bonds_Å": {"I1–Si2": 2.89, "Si2–H3": 1.5, "Si2–I4": 3.0}, "bader_charge_e": -0.83, "bader_charges_e": {"I1": -0.4, "Si2": 0.55, "H3": -0.62, "I4": -0.36}, "work_function_eV": {"clean": 4.45, "with_it": 4.34}, "d_band_centre_of_the_bonded_atoms_when_clean_eV": -0.19, "largest_move_of_a_slab_atom_Å": 0.13, "wavenumbers_cm-1": "40i 41 63 71 83 91 125 195 279 445 612 2079", "structure_Å": "I1 0.00 0.00 2.49; Si2 0.84 2.33 0.99; H3 1.46 2.60 2.33; I4 -1.21 4.47 1.47; Mo(s) -1.13 0.98 0.11; Mo(s) 0.90 -1.01 0.06; Mo(s) 0.91 1.72 -1.46; Mo(s) 1.90 4.15 -0.73; Mo(s) -1.11 3.58 -1.51; Mo(s) -0.16 6.02 -0.68; Mo(s) -3.09 2.80 0.05"}}, "notes": ["SiHI2* has no energy, as it relaxed to SiH* + 2 I*.", "Past the top further bonds part, to give H* + 2 I* + Si*, so the path doesn't end at the equation's products, and any backward rate follows only from detailed balance."], "run_times": ["a search for a fragment's poses with the learned potential PET-MAD (70 atoms): 358 s on 16 vCPUs (AMD EPYC).", "a search for a step's saddles with the learned potential PET-MAD (70 atoms): 1,072 s on 16 vCPUs (Intel Xeon).", "rev-vdW-DF2 search for a saddle and its ends in our DFT code, with the learned potential PET-MAD choosing the steps, 2 runs (70 atoms): 167 to 2,046 s each on 16 vCPUs (AMD EPYC).", "rev-vdW-DF2 relaxation of a slab in our DFT code (66 atoms): 29 s on 16 vCPUs (AMD EPYC).", "rev-vdW-DF2 single point on a slab in our DFT code, with a search for lower electronic states, 3 runs (66 to 70 atoms): 27 to 326 s each on 16 vCPUs (AMD EPYC).", "r²SCAN+rVV10 single point on a slab in our DFT code, with a search for lower electronic states, 2 runs (66 to 70 atoms): 176 to 185 s each on 16 vCPUs (AMD EPYC).", "optB88-vdW single point on a slab in our DFT code, with a search for lower electronic states, 2 runs (66 to 70 atoms): 40 to 56 s each on 16 vCPUs (AMD EPYC).", "RPBE single point on a slab in our DFT code, with a search for lower electronic states, 2 runs (66 to 70 atoms): 35 to 110 s each on 16 vCPUs (AMD EPYC, Intel Xeon).", "searches for saddles and their ends with a learned potential, and not DFT (70 atoms): 82 s on one shared H100.", "rev-vdW-DF2 relaxation of a held top in our DFT code, with the learned potential PET-MAD choosing the steps (70 atoms): 458 s on 16 vCPUs (Intel Xeon).", "rev-vdW-DF2 force constants of an adsorbate by finite differences in our DFT code (70 atoms): 380 s on 16 vCPUs (AMD EPYC)."]}